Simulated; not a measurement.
{"formula": "CaSiO3", "space_group": "C2/c", "property": "infrared spectrum", "method": {"name": "r²SCAN, from the harmonic vibrations at Γ and the Born charges", "program": "dft", "known_error": "In our tests of r²SCAN on 200 measured infrared and Raman lines of 41 crystals, half of the frequencies were within 1.6% and nine in ten within 7%, soft ones worst, but no intensity was compared with a measurement."}, "notes": ["By symmetry, the optical modes are 20Ag + 22Bg, seen in Raman spectra alone; and 22Au + 23Bu, seen in infrared spectra alone.", "The lines are at their harmonic, transverse frequencies. Stability away from Γ wasn't calculated. Intensities are areas, averaged over directions and for a mole of the formula as it's written. A relative one has the largest as 100, and is null where symmetry forbids the line. Brackets give the direction of the field that is absorbed. Only the main shares of the kinetic energy are given. A line with no motion named may still stretch bonds.", "The remaining notes are on the crystal's structure and ground state.", "A real form can lie above another if it is made at high pressure or temperature. DFT can also misrank two forms, as r²SCAN puts rutile above anatase, and hcp Co above bcc.", "The gap in r²SCAN is typically 20 to 30% too narrow, by our tests."], "caution": "The crystal's structure or ground state is in some doubt; see the notes after the results.", "values": {"infrared_active_lines": 45, "strongest_line_cm-1": 1062, "its_intensity_km_per_mol": 737, "total_intensity_km_per_mol": 3221, "highest_polar_longitudinal_frequency_cm-1": 1171, "lines": [{"frequency_cm-1": 77, "symmetry": "Bu (⊥ b)", "relative_intensity": 0, "raman_active": false, "kinetic_energy": "Ca 49%, O 40%"}, {"frequency_cm-1": 90, "symmetry": "Au (∥ b)", "relative_intensity": 2, "raman_active": false, "kinetic_energy": "O 77%, Ca 21%", "motion": "bends Si₃O₉ groups"}, {"frequency_cm-1": 92, "symmetry": "Bg", "relative_intensity": null, "raman_active": true, "kinetic_energy": "O 66%, Si 19%, Ca 15%", "motion": "turns Si₃O₉ groups"}, {"frequency_cm-1": 114, "symmetry": "Au (∥ b)", "relative_intensity": 4, "raman_active": false, "kinetic_energy": "Ca 87%"}, {"frequency_cm-1": 121, "symmetry": "Bg", "relative_intensity": null, "raman_active": true, "kinetic_energy": "O 86%", "motion": "bends Si₃O₉ groups"}, {"frequency_cm-1": 123, "symmetry": "Bu (⊥ b)", "relative_intensity": 0, "raman_active": false, "kinetic_energy": "O 59%, Ca 30%"}, {"frequency_cm-1": 132, "symmetry": "Ag", "relative_intensity": null, "raman_active": true, "kinetic_energy": "O 49%, Ca 28%, Si 23%"}, {"frequency_cm-1": 142, "symmetry": "Bu (⊥ b)", "relative_intensity": 6, "raman_active": false, "kinetic_energy": "O 49%, Ca 44%"}, {"frequency_cm-1": 143, "symmetry": "Au (∥ b)", "relative_intensity": 3, "raman_active": false, "kinetic_energy": "Ca 50%, O 43%"}, {"frequency_cm-1": 143, "symmetry": "Bg", "relative_intensity": null, "raman_active": true, "kinetic_energy": "O 55%, Si 34%", "motion": "shifts Si₃O₉ groups"}, {"frequency_cm-1": 150, "symmetry": "Ag", "relative_intensity": null, "raman_active": true, "kinetic_energy": "O 77%"}, {"frequency_cm-1": 154, "symmetry": "Bu (⊥ b)", "relative_intensity": 5, "raman_active": false, "kinetic_energy": "Ca 50%, O 43%"}, {"frequency_cm-1": 160, "symmetry": "Au (∥ b)", "relative_intensity": 1, "raman_active": false, "kinetic_energy": "O 53%, Ca 42%"}, {"frequency_cm-1": 165, "symmetry": "Bu (⊥ b)", "relative_intensity": 6, "raman_active": false, "kinetic_energy": "Ca 57%, O 39%"}, {"frequency_cm-1": 176, "symmetry": "Ag", "relative_intensity": null, "raman_active": true, "kinetic_energy": "O 51%, Ca 44%"}, {"frequency_cm-1": 181, "symmetry": "Bg", "relative_intensity": null, "raman_active": true, "kinetic_energy": "O 51%, Ca 43%"}, {"frequency_cm-1": 183, "symmetry": "Bu (⊥ b)", "relative_intensity": 2, "raman_active": false, "kinetic_energy": "Ca 71%, O 25%"}, {"frequency_cm-1": 185, "symmetry": "Au (∥ b)", "relative_intensity": 0, "raman_active": false, "kinetic_energy": "Ca 88%"}, {"frequency_cm-1": 186, "symmetry": "Bg", "relative_intensity": null, "raman_active": true, "kinetic_energy": "Ca 74%, O 20%"}, {"frequency_cm-1": 186, "symmetry": "Ag", "relative_intensity": null, "raman_active": true, "kinetic_energy": "O 61%, Ca 29%", "motion": "turns Si₃O₉ groups"}, {"frequency_cm-1": 196, "symmetry": "Ag", "relative_intensity": null, "raman_active": true, "kinetic_energy": "Ca 74%, O 17%"}, {"frequency_cm-1": 199, "symmetry": "Bu (⊥ b)", "relative_intensity": 3, "raman_active": false, "kinetic_energy": "O 74%, Ca 24%", "motion": "bends Si₃O₉ groups"}, {"frequency_cm-1": 207, "symmetry": "Bg", "relative_intensity": null, "raman_active": true, "kinetic_energy": "O 44%, Ca 30%, Si 26%"}, {"frequency_cm-1": 211, "symmetry": "Au (∥ b)", "relative_intensity": 7, "raman_active": false, "kinetic_energy": "Ca 69%, O 22%"}, {"frequency_cm-1": 213, "symmetry": "Bg", "relative_intensity": null, "raman_active": true, "kinetic_energy": "O 65%, Si 22%"}, {"frequency_cm-1": 217, "symmetry": "Bg", "relative_intensity": null, "raman_active": true, "kinetic_energy": "O 79%", "motion": "bends Si₃O₉ groups"}, {"frequency_cm-1": 221, "symmetry": "Bu (⊥ b)", "relative_intensity": 1, "raman_active": false, "kinetic_energy": "O 52%, Ca 33%"}, {"frequency_cm-1": 222, "symmetry": "Ag", "relative_intensity": null, "raman_active": true, "kinetic_energy": "Ca 77%, O 16%"}, {"frequency_cm-1": 231, "symmetry": "Bu (⊥ b)", "relative_intensity": 18, "raman_active": false, "kinetic_energy": "Ca 56%, O 34%"}, {"frequency_cm-1": 238, "symmetry": "Au (∥ b)", "relative_intensity": 8, "raman_active": false, "kinetic_energy": "Ca 66%, O 25%"}, {"frequency_cm-1": 247, "symmetry": "Bg", "relative_intensity": null, "raman_active": true, "kinetic_energy": "Ca 70%, O 24%"}, {"frequency_cm-1": 264, "symmetry": "Bu (⊥ b)", "relative_intensity": 26, "raman_active": false, "kinetic_energy": "Ca 60%, O 34%"}, {"frequency_cm-1": 286, "symmetry": "Au (∥ b)", "relative_intensity": 0, "raman_active": false, "kinetic_energy": "Ca 96%"}, {"frequency_cm-1": 295, "symmetry": "Ag", "relative_intensity": null, "raman_active": true, "kinetic_energy": "O 84%", "motion": "bends Si₃O₉ groups"}, {"frequency_cm-1": 298, "symmetry": "Au (∥ b)", "relative_intensity": 2, "raman_active": false, "kinetic_energy": "O 85%", "motion": "bends Si₃O₉ groups"}, {"frequency_cm-1": 307, "symmetry": "Bu (⊥ b)", "relative_intensity": 7, "raman_active": false, "kinetic_energy": "O 69%, Ca 19%", "motion": "bends Si₃O₉ groups"}, {"frequency_cm-1": 308, "symmetry": "Au (∥ b)", "relative_intensity": 3, "raman_active": false, "kinetic_energy": "O 86%", "motion": "bends Si₃O₉ groups"}, {"frequency_cm-1": 311, "symmetry": "Bg", "relative_intensity": null, "raman_active": true, "kinetic_energy": "O 73%, Si 18%", "motion": "bends Si₃O₉ groups"}, {"frequency_cm-1": 323, "symmetry": "Ag", "relative_intensity": null, "raman_active": true, "kinetic_energy": "O 77%", "motion": "bends Si₃O₉ groups"}, {"frequency_cm-1": 326, "symmetry": "Ag", "relative_intensity": null, "raman_active": true, "kinetic_energy": "O 88%", "motion": "bends Si₃O₉ groups"}, {"frequency_cm-1": 327, "symmetry": "Bu (⊥ b)", "relative_intensity": 0, "raman_active": false, "kinetic_energy": "O 75%, Ca 17%", "motion": "bends Si₃O₉ groups"}, {"frequency_cm-1": 328, "symmetry": "Au (∥ b)", "relative_intensity": 0, "raman_active": false, "kinetic_energy": "O 92%", "motion": "bends Si₃O₉ groups"}, {"frequency_cm-1": 335, "symmetry": "Ag", "relative_intensity": null, "raman_active": true, "kinetic_energy": "O 91%", "motion": "bends Si₃O₉ groups"}, {"frequency_cm-1": 343, "symmetry": "Bg", "relative_intensity": null, "raman_active": true, "kinetic_energy": "O 86%", "motion": "bends Si₃O₉ groups"}, {"frequency_cm-1": 348, "symmetry": "Au (∥ b)", "relative_intensity": 0, "raman_active": false, "kinetic_energy": "O 79%", "motion": "bends Si₃O₉ groups"}, {"frequency_cm-1": 359, "symmetry": "Bu (⊥ b)", "relative_intensity": 0, "raman_active": false, "kinetic_energy": "O 80%", "motion": "bends Si₃O₉ groups"}, {"frequency_cm-1": 359, "symmetry": "Au (∥ b)", "relative_intensity": 0, "raman_active": false, "kinetic_energy": "O 75%", "motion": "bends Si₃O₉ groups"}, {"frequency_cm-1": 369, "symmetry": "Bg", "relative_intensity": null, "raman_active": true, "kinetic_energy": "O 89%", "motion": "bends Si₃O₉ groups"}, {"frequency_cm-1": 370, "symmetry": "Ag", "relative_intensity": null, "raman_active": true, "kinetic_energy": "O 87%", "motion": "bends Si₃O₉ groups"}, {"frequency_cm-1": 412, "symmetry": "Bu (⊥ b)", "relative_intensity": 23, "raman_active": false, "kinetic_energy": "O 67%, Si 32%", "motion": "bends Si₃O₉ groups"}, {"frequency_cm-1": 416, "symmetry": "Au (∥ b)", "relative_intensity": 24, "raman_active": false, "kinetic_energy": "O 72%, Si 28%", "motion": "bends Si₃O₉ groups"}, {"frequency_cm-1": 417, "symmetry": "Bg", "relative_intensity": null, "raman_active": true, "kinetic_energy": "O 72%, Si 28%", "motion": "bends Si₃O₉ groups"}, {"frequency_cm-1": 417, "symmetry": "Ag", "relative_intensity": null, "raman_active": true, "kinetic_energy": "O 71%, Si 29%", "motion": "bends Si₃O₉ groups"}, {"frequency_cm-1": 465, "symmetry": "Bu (⊥ b)", "relative_intensity": 0, "raman_active": false, "kinetic_energy": "Si 52%, O 47%", "motion": "bends Si₃O₉ groups"}, {"frequency_cm-1": 466, "symmetry": "Bg", "relative_intensity": null, "raman_active": true, "kinetic_energy": "Si 51%, O 48%", "motion": "bends Si₃O₉ groups"}, {"frequency_cm-1": 499, "symmetry": "Au (∥ b)", "relative_intensity": 0, "raman_active": false, "kinetic_energy": "O 71%, Si 24%", "motion": "bends Si₃O₉ groups"}, {"frequency_cm-1": 502, "symmetry": "Bg", "relative_intensity": null, "raman_active": true, "kinetic_energy": "O 71%, Si 25%", "motion": "bends Si₃O₉ groups"}, {"frequency_cm-1": 511, "symmetry": "Ag", "relative_intensity": null, "raman_active": true, "kinetic_energy": "O 73%, Si 24%", "motion": "bends Si₃O₉ groups"}, {"frequency_cm-1": 514, "symmetry": "Bu (⊥ b)", "relative_intensity": 0, "raman_active": false, "kinetic_energy": "O 72%, Si 23%", "motion": "bends Si₃O₉ groups"}, {"frequency_cm-1": 547, "symmetry": "Au (∥ b)", "relative_intensity": 0, "raman_active": false, "kinetic_energy": "O 77%, Si 22%", "motion": "bends Si₃O₉ groups"}, {"frequency_cm-1": 548, "symmetry": "Ag", "relative_intensity": null, "raman_active": true, "kinetic_energy": "O 77%, Si 22%", "motion": "bends Si₃O₉ groups"}, {"frequency_cm-1": 555, "symmetry": "Bu (⊥ b)", "relative_intensity": 6, "raman_active": false, "kinetic_energy": "O 74%, Si 22%", "motion": "bends Si₃O₉ groups"}, {"frequency_cm-1": 564, "symmetry": "Bg", "relative_intensity": null, "raman_active": true, "kinetic_energy": "O 86%", "motion": "bends Si₃O₉ groups"}, {"frequency_cm-1": 577, "symmetry": "Au (∥ b)", "relative_intensity": 0, "raman_active": false, "kinetic_energy": "O 55%, Si 44%", "motion": "stretches Si–O symmetrically"}, {"frequency_cm-1": 577, "symmetry": "Ag", "relative_intensity": null, "raman_active": true, "kinetic_energy": "O 56%, Si 43%", "motion": "stretches Si–O symmetrically"}, {"frequency_cm-1": 711, "symmetry": "Bu (⊥ b)", "relative_intensity": 23, "raman_active": false, "kinetic_energy": "Si 62%, O 37%", "motion": "stretches Si–O"}, {"frequency_cm-1": 712, "symmetry": "Au (∥ b)", "relative_intensity": 22, "raman_active": false, "kinetic_energy": "Si 62%, O 38%", "motion": "stretches Si–O"}, {"frequency_cm-1": 712, "symmetry": "Bg", "relative_intensity": null, "raman_active": true, "kinetic_energy": "Si 61%, O 38%", "motion": "stretches Si–O"}, {"frequency_cm-1": 712, "symmetry": "Ag", "relative_intensity": null, "raman_active": true, "kinetic_energy": "Si 62%, O 37%", "motion": "stretches Si–O"}, {"frequency_cm-1": 921, "symmetry": "Bu (⊥ b)", "relative_intensity": 36, "raman_active": false, "kinetic_energy": "O 71%, Si 29%", "motion": "stretches Si–O"}, {"frequency_cm-1": 926, "symmetry": "Bg", "relative_intensity": null, "raman_active": true, "kinetic_energy": "O 79%, Si 21%", "motion": "stretches Si–O antisymmetrically"}, {"frequency_cm-1": 926, "symmetry": "Bu (⊥ b)", "relative_intensity": 1, "raman_active": false, "kinetic_energy": "O 82%, Si 18%", "motion": "stretches Si–O antisymmetrically"}, {"frequency_cm-1": 928, "symmetry": "Bg", "relative_intensity": null, "raman_active": true, "kinetic_energy": "O 73%, Si 27%", "motion": "stretches Si–O"}, {"frequency_cm-1": 932, "symmetry": "Ag", "relative_intensity": null, "raman_active": true, "kinetic_energy": "O 71%, Si 29%", "motion": "stretches Si–O"}, {"frequency_cm-1": 938, "symmetry": "Au (∥ b)", "relative_intensity": 40, "raman_active": false, "kinetic_energy": "O 71%, Si 29%", "motion": "stretches Si–O"}, {"frequency_cm-1": 985, "symmetry": "Ag", "relative_intensity": null, "raman_active": true, "kinetic_energy": "O 74%, Si 26%", "motion": "stretches Si–O"}, {"frequency_cm-1": 985, "symmetry": "Bu (⊥ b)", "relative_intensity": 26, "raman_active": false, "kinetic_energy": "O 88%", "motion": "stretches Si–O"}, {"frequency_cm-1": 986, "symmetry": "Bg", "relative_intensity": null, "raman_active": true, "kinetic_energy": "O 89%", "motion": "stretches Si–O"}, {"frequency_cm-1": 987, "symmetry": "Au (∥ b)", "relative_intensity": 15, "raman_active": false, "kinetic_energy": "O 81%, Si 18%", "motion": "stretches Si–O"}, {"frequency_cm-1": 990, "symmetry": "Ag", "relative_intensity": null, "raman_active": true, "kinetic_energy": "O 89%", "motion": "stretches Si–O"}, {"frequency_cm-1": 993, "symmetry": "Au (∥ b)", "relative_intensity": 8, "raman_active": false, "kinetic_energy": "O 81%, Si 18%", "motion": "stretches Si–O"}, {"frequency_cm-1": 1062, "symmetry": "Bu (⊥ b)", "relative_intensity": 100, "raman_active": false, "kinetic_energy": "O 52%, Si 47%", "motion": "stretches Si–O antisymmetrically"}, {"frequency_cm-1": 1071, "symmetry": "Au (∥ b)", "relative_intensity": 0, "raman_active": false, "kinetic_energy": "O 53%, Si 47%", "motion": "stretches Si–O antisymmetrically"}, {"frequency_cm-1": 1076, "symmetry": "Ag", "relative_intensity": null, "raman_active": true, "kinetic_energy": "O 54%, Si 46%", "motion": "stretches Si–O antisymmetrically"}, {"frequency_cm-1": 1083, "symmetry": "Bg", "relative_intensity": null, "raman_active": true, "kinetic_energy": "O 53%, Si 47%", "motion": "stretches Si–O antisymmetrically"}, {"frequency_cm-1": 1088, "symmetry": "Bu (⊥ b)", "relative_intensity": 8, "raman_active": false, "kinetic_energy": "O 53%, Si 46%", "motion": "stretches Si–O antisymmetrically"}, {"frequency_cm-1": 1171, "symmetry": "Bg", "relative_intensity": null, "raman_active": true, "kinetic_energy": "O 53%, Si 47%", "motion": "stretches Si–O antisymmetrically"}]}, "structure": {"cell": {"a": 11.806, "b": 6.846, "c": 10.513, "beta": 111.26}, "sites": [["Ca", "4c", 0.25, 0.25, 0], ["Ca", "8f", 0.0869, 0.2407, 0.499], ["Si", "4e", 0, 0.8407, 0.25], ["Si", "8f", 0.1281, 0.4528, 0.2447], ["O", "4e", 0, 0.3581, 0.25], ["O", "8f", 0.0499, 0.0558, 0.8948], ["O", "8f", 0.1116, 0.3061, 0.7477], ["O", "8f", 0.1277, 0.4043, 0.096], ["O", "8f", 0.2293, 0.3989, 0.3876]], "relaxed_in": "r²SCAN", "starting_structure": "a measured one from the Crystallography Open Database"}, "ground_state": {"method": "r²SCAN", "program": "dft", "energy_above_hull_meV_per_atom": 17, "magnetic_order": "none"}, "notes_on_the_results": {"notes": ["The Born charges, as means over directions and each element's atoms, are 2.41 for Ca, 2.95 for Si and −1.79 for O.", "The remaining notes are on the crystal's structure and ground state.", "The crystal lies 17 meV per atom above another structure of this formula, a measured one (COD 9005777) in space group P-1."]}, "run_times": {"this_property": ["r²SCAN DFPT Γ-point phonons, permittivity and Born charges with their ground state (30 atoms, 24 k-points, further k-points of its own for the field's response): 6 s on one H100 GPU."]}}